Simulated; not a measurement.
{"series": "The ions of Hf(NHMe)₄₋ₙ(NMe2)ₙ, in the gas", "what_changes": "the number of NHMe ligands that NMe2 replaces, n", "about": "These values are gathered from the members' own records, and the series may have further members that aren't given here. A pair of members is compared in the methods that have both. The methods disagree on it if two put it in opposite orders, each by more than any stated margin, and it's otherwise too close to tell if one is within that margin. Signs are counted likewise. A percentage is null where the mean size is within the margin. Agreement between methods doesn't show that they're right.", "quantities": [{"quantity": "the vertical ionisation energy, in eV", "methods_and_checks": ["Single points in PySCF, in a triple-zeta basis with diffuse functions (quadruple zeta for CCSD(T)), on ωB97X-D3(BJ) structures, with a shared spin–orbit shift and, unless the value is vertical, zero-point energy. A member may never have been made. The check that follows covers only the members that are marked as within it. On 24 measured vertical ionisation energies of transition metals' compounds (d⁰ and d¹⁰ halides and oxides, metallocenes and two carbonyls), ωB97M-V is off by a mean of 0.22 eV (2.3%), which passes the limit of 5% that was set beforehand, as do its trends."], "members": [{"member": "Hf(NHMe)4", "ωB97M-V": 8.1, "PBE0-D3(BJ)": 7.59, "r²SCAN-D4": 7.28, "B2GP-PLYP-D3(BJ)": 8.06}, {"member": "Hf(NHMe)(NMe2)3", "ωB97M-V": 7.53, "PBE0-D3(BJ)": 7.09, "r²SCAN-D4": 6.8, "B2GP-PLYP-D3(BJ)": 7.49}, {"member": "Hf(NMe2)4", "ωB97M-V": 7.58, "PBE0-D3(BJ)": 7.06, "r²SCAN-D4": 6.7, "B2GP-PLYP-D3(BJ)": 7.54}], "agreement": {"margin": 0.05, "all methods": {"on_each_member's_sign": {"agree": 3, "disagree": 0}, "on_each_pair's_order": {"agree": 2, "disagree": 0, "too_close_to_tell": 1}}, "PBE0-D3(BJ) against ωB97M-V": {"on_each_member's_sign": {"agree": 3, "disagree": 0}, "on_each_pair's_order": {"agree": 2, "disagree": 0, "too_close_to_tell": 1}, "mean_difference": -0.49, "mean_absolute_difference_as_percent_of_the_mean_size": 6.3, "mean_absolute_difference_in_changes_between_members_as_percent_of_their_mean_size": 14.0}, "r²SCAN-D4 against ωB97M-V": {"on_each_member's_sign": {"agree": 3, "disagree": 0}, "on_each_pair's_order": {"agree": 2, "disagree": 0, "too_close_to_tell": 1}, "mean_difference": -0.81, "mean_absolute_difference_as_percent_of_the_mean_size": 10.5, "mean_absolute_difference_in_changes_between_members_as_percent_of_their_mean_size": 26.3}, "B2GP-PLYP-D3(BJ) against ωB97M-V": {"on_each_member's_sign": {"agree": 3, "disagree": 0}, "on_each_pair's_order": {"agree": 2, "disagree": 0, "too_close_to_tell": 1}, "mean_difference": -0.04, "mean_absolute_difference_as_percent_of_the_mean_size": 0.5, "mean_absolute_difference_in_changes_between_members_as_percent_of_their_mean_size": 0.0}}}, {"quantity": "the adiabatic ionisation energy, in eV", "methods_and_checks": ["Single points in PySCF, in a triple-zeta basis with diffuse functions (quadruple zeta for CCSD(T)), on ωB97X-D3(BJ) structures, with a shared spin–orbit shift and, unless the value is vertical, zero-point energy. A member may never have been made. Each ion has the lowest form that any start reached. Other isomers weren't searched for, and may lie lower. The check that follows covers only the members that are marked as within it. On 23 measured adiabatic ionisation energies of transition metals' compounds (small oxides, carbonyls, Cp compounds and three monofluorides), ωB97M-V is off by a mean of 0.22 eV (2.9%), which passes the limit of 5% that was set beforehand, as do its trends."], "members": [{"member": "Hf(NHMe)4", "ωB97M-V": 7.4, "PBE0-D3(BJ)": 7.16, "r²SCAN-D4": 6.99, "B2GP-PLYP-D3(BJ)": 7.34}, {"member": "Hf(NHMe)(NMe2)3", "ωB97M-V": 6.96, "PBE0-D3(BJ)": 6.75, "r²SCAN-D4": 6.59, "B2GP-PLYP-D3(BJ)": 6.9}, {"member": "Hf(NMe2)4", "ωB97M-V": 6.95, "PBE0-D3(BJ)": 6.75, "r²SCAN-D4": 6.57, "B2GP-PLYP-D3(BJ)": 6.89}], "agreement": {"margin": 0.05, "all methods": {"on_each_member's_sign": {"agree": 3, "disagree": 0}, "on_each_pair's_order": {"agree": 2, "disagree": 0, "too_close_to_tell": 1}}, "PBE0-D3(BJ) against ωB97M-V": {"on_each_member's_sign": {"agree": 3, "disagree": 0}, "on_each_pair's_order": {"agree": 2, "disagree": 0, "too_close_to_tell": 1}, "mean_difference": -0.217, "mean_absolute_difference_as_percent_of_the_mean_size": 3.1, "mean_absolute_difference_in_changes_between_members_as_percent_of_their_mean_size": 8.9}, "r²SCAN-D4 against ωB97M-V": {"on_each_member's_sign": {"agree": 3, "disagree": 0}, "on_each_pair's_order": {"agree": 2, "disagree": 0, "too_close_to_tell": 1}, "mean_difference": -0.387, "mean_absolute_difference_as_percent_of_the_mean_size": 5.4, "mean_absolute_difference_in_changes_between_members_as_percent_of_their_mean_size": 8.9}, "B2GP-PLYP-D3(BJ) against ωB97M-V": {"on_each_member's_sign": {"agree": 3, "disagree": 0}, "on_each_pair's_order": {"agree": 2, "disagree": 0, "too_close_to_tell": 1}, "mean_difference": -0.06, "mean_absolute_difference_as_percent_of_the_mean_size": 0.8, "mean_absolute_difference_in_changes_between_members_as_percent_of_their_mean_size": 0.0}}}, {"quantity": "the adiabatic electron affinity, in eV", "methods_and_checks": ["Single points in PySCF, in a triple-zeta basis with diffuse functions (quadruple zeta for CCSD(T)), on ωB97X-D3(BJ) structures, with a shared spin–orbit shift and, unless the value is vertical, zero-point energy. A member may never have been made. Each ion has the lowest form that any start reached. Other isomers weren't searched for, and may lie lower. The check that follows covers only the members that are marked as within it. On 36 measured adiabatic electron affinities of transition metals' compounds (mostly oxides and carbonyls, with only two halides), ωB97M-V is off by a mean of 0.20 eV (9.8%), which passes the limit of 12% that was set beforehand, as do its trends."], "members": [{"member": "Hf(NHMe)4", "note": "No form of Hf(NHMe)4⁻ was found that holds its electron and lies less than 1 eV above Hf(NHMe)4, in ωB97X-D3(BJ) and without zero-point energy."}, {"member": "Hf(NHMe)(NMe2)3", "note": "In ωB97M-V the anion lies above the neutral and a free electron, so it's at best metastable.", "ωB97M-V": -0.74, "PBE0-D3(BJ)": -0.67, "r²SCAN-D4": -0.57, "B2GP-PLYP-D3(BJ)": -0.72}, {"member": "Hf(NMe2)4", "note": "In ωB97M-V the anion lies above the neutral and a free electron, so it's at best metastable.", "ωB97M-V": -0.72, "PBE0-D3(BJ)": -0.66, "r²SCAN-D4": -0.55, "B2GP-PLYP-D3(BJ)": -0.73}], "agreement": {"margin": 0.05, "all methods": {"on_each_member's_sign": {"agree": 2, "disagree": 0}, "on_each_pair's_order": {"agree": 0, "disagree": 0, "too_close_to_tell": 1}}, "PBE0-D3(BJ) against ωB97M-V": {"on_each_member's_sign": {"agree": 2, "disagree": 0}, "on_each_pair's_order": {"agree": 0, "disagree": 0, "too_close_to_tell": 1}, "mean_difference": 0.065, "mean_absolute_difference_as_percent_of_the_mean_size": 8.9, "mean_absolute_difference_in_changes_between_members_as_percent_of_their_mean_size": null}, "r²SCAN-D4 against ωB97M-V": {"on_each_member's_sign": {"agree": 2, "disagree": 0}, "on_each_pair's_order": {"agree": 0, "disagree": 0, "too_close_to_tell": 1}, "mean_difference": 0.17, "mean_absolute_difference_as_percent_of_the_mean_size": 23.3, "mean_absolute_difference_in_changes_between_members_as_percent_of_their_mean_size": null}, "B2GP-PLYP-D3(BJ) against ωB97M-V": {"on_each_member's_sign": {"agree": 2, "disagree": 0}, "on_each_pair's_order": {"agree": 0, "disagree": 0, "too_close_to_tell": 1}, "mean_difference": 0.005, "mean_absolute_difference_as_percent_of_the_mean_size": 2.1, "mean_absolute_difference_in_changes_between_members_as_percent_of_their_mean_size": null}}}, {"quantity": "the peak of the total cross section for ionisation by electrons, in Å²", "methods_and_checks": ["The binary-encounter-Bethe (BEB) model, on PySCF's Hartree–Fock orbitals with its threshold moved to DFT's ionisation energy, or on G₀W₀'s levels from ωB97X-D3(BJ). Both have core potentials beyond Ne. On 1 measured peak cross section of a transition metal's compound, BEB on Hartree–Fock's levels is off by 0.30 Å² (2.0%), but that is too few to judge."], "members": [{"member": "Hf(NHMe)4", "BEB on Hartree–Fock's levels": 25.7, "BEB on G₀W₀'s levels": 29.0}, {"member": "Hf(NHMe)(NMe2)3", "BEB on Hartree–Fock's levels": 32.8, "BEB on G₀W₀'s levels": 37.9}, {"member": "Hf(NMe2)4", "BEB on Hartree–Fock's levels": 35.7, "BEB on G₀W₀'s levels": 40.8}], "agreement": {"BEB on G₀W₀'s levels against BEB on Hartree–Fock's levels": {"on_each_member's_sign": {"agree": 3, "disagree": 0}, "on_each_pair's_order": {"agree": 3, "disagree": 0}, "mean_difference": 4.5, "mean_absolute_difference_as_percent_of_the_mean_size": 14.3, "mean_absolute_difference_in_changes_between_members_as_percent_of_their_mean_size": 18.0}}}, {"quantity": "the mean static electronic polarisability, in Å³", "methods_and_checks": ["ωB97M-V without its VV10 term, in PySCF, with all electrons in x2c-TZVPPall and diffuse functions. The polarisability is the electronic part alone, from the dipole in small static fields. The check that follows covers only the members that are marked as within it. On 16 measured polarisabilities (of hydrides, halides, three metallocenes and OsO4), ωB97M-V is off by a mean of 0.31 Å³ (3.6%), which passes the limit of 6% that was set beforehand, as do its trends."], "members": [{"member": "Hf(NHMe)4", "ωB97M-V": 19.3}, {"member": "Hf(NHMe)(NMe2)3", "ωB97M-V": 25.3}, {"member": "Hf(NMe2)4", "ωB97M-V": 27.3}]}]}